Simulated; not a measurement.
{"formula": "Y8CN3", "space_group": "R-3m", "property": "electric field gradients and quadrupole couplings", "method": {"name": "r²SCAN+rVV10", "program": "dft", "known_error": "These runs use the DFT code's usual PAW data, as the ground state did."}, "notes": ["The gradients are for atoms at rest. Vzz is the tensor's principal value of largest size. A coupling is the size of eQVzz/h, for the isotope's tabulated quadrupole moment Q (Stone, IAEA, INDC(NDS)-0833, 2021). A site's number counts its element's sites in the structure's order.", "The gradients are those of the magnetic state, whose order, uneven filling of the orbitals or slight distortion can give a site a gradient or an asymmetry that the structure's symmetry forbids. Where it makes a site's atoms differ, the largest is given. An NQR line leaves out the hyperfine field of that order, which would split it."], "caution": "Some of these results are doubtful; see the notes after them.", "structure": {"cell": {"a": 7.069, "c": 17.793}, "sites": [["Y", "6c", 0, 0, 0.2592], ["Y", "18h", 0.1652, 0.8348, 0.5914], ["C", "3a", 0, 0, 0], ["N", "9e", 0.5, 0, 0]], "relaxed_in": "r²SCAN+rVV10", "starting_structure": "a calculated one from the Alexandria database"}, "values": {"sites": {"Y1": {"Vzz_1e21_V_per_m2": -0.65, "asymmetry": 0.0}, "Y2": {"Vzz_1e21_V_per_m2": -2.38, "asymmetry": 0.27}, "C": {"Vzz_1e21_V_per_m2": 0.67, "asymmetry": 0.0}, "N": {"Vzz_1e21_V_per_m2": -0.57, "asymmetry": 0.96, "Vzz_axis": "at right angles to c", "isotope": "14N", "quadrupole_coupling_size_MHz": 0.283, "highest_NQR_line_MHz": 0.28}}}, "ground_state": {"method": "r²SCAN+rVV10", "program": "dft", "energy_above_hull_meV_per_atom": 52, "magnetic_order": "antiferromagnetic"}, "notes_on_the_results": {"notes": ["By Löwdin's projections in the DFT code, N's p orbital along the axis of Vzz holds 1.42 electrons, and the two across it 1.41 each on average. These counts move charge from anions to cations, so they compare only between sites with like neighbours, and to about 0.03 electron. In our tests an imbalance of under 0.2 electron followed the gradient poorly.", "At Y1, Y2 and C, a coarser mesh of k-points may change the gradient by up to a quarter, or by 0.04 × 10²¹ V/m² where it is small.", "Where the asymmetry is near 1, Vzz's sign and axis say little.", "The remaining notes are on the crystal's structure and ground state.", "Only some starts reach its moments, and DFT often gives such a metal moments that the real one lacks, so this one's may not be real."]}, "run_times": {"this_property": ["r²SCAN+rVV10 single point with electric field gradients (24 atoms, 400 k-points, spin-polarised): 55 s on 16 vCPUs (Intel Xeon).", "r²SCAN+rVV10 single point with electric field gradients on a coarser k-mesh as a check (24 atoms, 196 k-points, spin-polarised): 3.4 min on 4 vCPUs (Intel Xeon).", "r²SCAN+rVV10 single point, 2 runs (24 atoms, 196 k-points, spin-polarised): 2.2 to 4.3 min each on 16 vCPUs (AMD EPYC).", "Together these used 2.2 vCPU-hours."]}}